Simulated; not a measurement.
{"formula": "RbCu3S2", "space_group": "C2/m", "property": "Seebeck coefficient against doping and temperature", "of": {"carriers": "electrons"}, "method": {"name": "Boltzmann equation at a constant relaxation time, on HSE06's bands with spin–orbit coupling, as our own script fitted them to its levels and r²SCAN's", "program": "The DFT code and BoltzTraP2 26.3.1", "known_error": "In our tests on 16 doped crystals with gaps under 1 eV in r²SCAN, it missed 66 measured coefficients by 20 μV/K in the median, and nine in ten by under 70."}, "notes": ["BoltzTraP2 interpolated the bands from 402 k-points that symmetry leaves distinct, and misses further points near the edges by about 1 meV.", "Each mass is that of one parabolic band with as many electrons and the same conductivity or Seebeck coefficient.", "The values without an axis are for grains of all orientations side by side. In so low a symmetry the axes are the conductivity's principal ones, which are found anew at each doping and temperature.", "While one sign of carrier conducts, the coefficient depends on how the relaxation time changes with energy, and not on its length. The second set of values has scattering in proportion to the density of states, which in doped crystals missed measurements by more, nearly always falling short, and sometimes had the wrong sign.", "Doping only moves the Fermi level in the static crystal's bands, which is crude at 10²¹ per cm³. Phonon drag and polarons are left out, and whether the crystal can be so doped or so heated isn't calculated.", "The remaining notes are on the crystal's structure and ground state.", "A real form can lie above another if it is made at high pressure or temperature. DFT can also misrank two forms, as r²SCAN puts rutile above anatase, and hcp Co above bcc.", "r²SCAN puts Cu's and Ag's filled d levels too high, so such a compound's gap is typically 0.6 to 1.1 eV too narrow, and can close."], "caution": "Some of these results are doubtful; see the notes after them.", "structure": {"cell": {"a": 14.586, "b": 3.889, "c": 8.481, "beta": 111.84}, "sites": [["Rb", "4i", 0.1352, 0, 0.0428], ["Cu", "4i", 0.0645, 0, 0.4123], ["Cu", "4i", 0.3098, 0, 0.576], ["Cu", "4i", 0.4077, 0, 0.367], ["S", "4i", 0.1903, 0, 0.6791], ["S", "4i", 0.4749, 0, 0.75]], "relaxed_in": "r²SCAN", "starting_structure": "a calculated one from the Materials Project"}, "values": {"net_doping_per_cm3": [1e+18, 1e+19, 1e+20, 1e+21], "seebeck_coefficient_microvolt_per_K": {"300 K": [-335, -154, -44, null], "600 K": [-428, -236, -86, null], "900 K": [-486, -292, -128, null]}, "seebeck_coefficient_with_scattering_by_density_of_states_microvolt_per_K": {"300 K": [-283, -111, -20, null], "600 K": [-372, -183, -43, null], "900 K": [-424, -230, -65, null]}, "seebeck_coefficient_by_axis_microvolt_per_K": {"best conducting": {"300 K": [-338, -156, -46, null], "600 K": [-432, -240, -88, null], "900 K": [-490, -295, -128, null]}, "second": {"300 K": [-335, -153, -44, null], "600 K": [-427, -235, -85, null], "900 K": [-486, -292, -129, null]}, "third": {"300 K": [-332, -150, -42, null], "600 K": [-423, -231, -82, null], "900 K": [-482, -287, -126, null]}}, "conductivity_over_relaxation_time_1e18_per_ohm_m_s": {"300 K": [0.093, 0.91, 7.7, null], "600 K": [0.087, 0.86, 7.4, null], "900 K": [0.081, 0.79, 7.0, null]}, "conductivity_over_relaxation_time_by_axis_1e18_per_ohm_m_s": {"best conducting": {"300 K": [0.11, 1.1, 9.6, null], "600 K": [0.1, 1.0, 9.3, null], "900 K": [0.098, 0.97, 8.8, null]}, "second": {"300 K": [0.087, 0.84, 7.0, null], "600 K": [0.08, 0.79, 6.8, null], "900 K": [0.074, 0.73, 6.4, null]}, "third": {"300 K": [0.085, 0.81, 6.4, null], "600 K": [0.077, 0.75, 6.2, null], "900 K": [0.069, 0.68, 5.8, null]}}, "undoped_seebeck_coefficient_microvolt_per_K": {"900 K": -376}, "undoped_seebeck_coefficient_with_scattering_by_density_of_states_microvolt_per_K": {"900 K": -832}, "undoped_seebeck_coefficient_by_axis_microvolt_per_K": {"best conducting": {"900 K": 195}, "second": {"900 K": -907}, "third": {"900 K": -796}}, "undoped_conductivity_over_relaxation_time_1e18_per_ohm_m_s": {"900 K": 0.00057}, "undoped_conductivity_over_relaxation_time_by_axis_1e18_per_ohm_m_s": {"best conducting": {"900 K": 0.00078}, "second": {"900 K": 0.00051}, "third": {"900 K": 0.00041}}, "undoped_carriers_of_each_sign_per_cm3": {"900 K": 5100000000000000.0}, "fermi_level_above_the_conduction_band_bottom_eV": {"300 K": [-0.03, 0.05, 0.24, null], "600 K": [-0.13, 0.01, 0.23, null], "900 K": [-0.24, -0.05, 0.2, null]}, "conductivity_mass_in_electron_masses": {"300 K": [0.3, 0.31, 0.37, null], "600 K": [0.32, 0.33, 0.38, null], "900 K": [0.35, 0.35, 0.4, null]}, "seebeck_mass_in_electron_masses": {"300 K": [0.29, 0.29, 0.32, null], "600 K": [0.3, 0.3, 0.32, null], "900 K": [0.32, 0.32, 0.35, null]}, "highest_power_factor_over_relaxation_time_1e10_W_per_m_K2_s": {"300 K": 2.2, "600 K": 7.2, "900 K": 18}, "doping_at_that_power_factor_per_cm3": {"300 K": 1e+19, "600 K": 4e+20, "900 K": 5e+20}, "seebeck_coefficient_at_that_power_factor_microvolt_per_K": {"300 K": -136, "600 K": -56, "900 K": -85}, "with_a_coefficient_of_at_least_100_microvolt_per_K": {"highest_power_factor_over_relaxation_time_1e10_W_per_m_K2_s": {"600 K": 6.0, "900 K": 12}, "doping_at_that_power_factor_per_cm3": {"600 K": 4e+19, "900 K": 2e+20}, "seebeck_coefficient_at_that_power_factor_microvolt_per_K": {"600 K": -134, "900 K": -101}}, "gap_of_these_bands_eV": 1.54}, "ground_state": {"method": "r²SCAN", "program": "dft", "energy_above_hull_meV_per_atom": 39, "magnetic_order": "none"}, "notes_on_the_results": {"notes": ["The bands are r²SCAN's, corrected by a fit to HSE06's own levels at 39 k-points. Near the edges the fit misses a point that is left out of it by about 4 meV, on average.", "The bands have a gap of 1.54 eV, against a gap of 0.79 eV in r²SCAN with spin–orbit coupling.", "Within 0.3 eV of their bottom, the conduction bands have minima at Γ (one valley).", "The undoped values hang on the gap, and the coefficient above all on the assumption that electrons and holes have the same relaxation time. At 900 K they hold only for a perfect crystal, since a real one's defects can outnumber so few carriers. At 900 K the coefficient can be tens of μV/K off, since the sums count no state over 18 kT from the Fermi level. At 300 and 600 K the gap is too wide for the sums to give them.", "A null Seebeck coefficient at one doping is where the Fermi level would lie over 0.5 eV beyond the gap, which wasn't calculated.", "The highest power factor is sought among the dopings of 10¹⁷ to 10²¹ per cm³ that give the coefficient the carriers' own sign, and leave the Fermi level within 0.5 eV of the gap. At 600 and 900 K it is still rising at one of those limits. At 600 and 900 K its coefficient is under 100 μV/K in size, so the carriers' own conduction of heat would leave a poor thermoelectric.", "The remaining notes are on the crystal's structure and ground state.", "The crystal lies 39 meV per atom above another structure of this formula, one built by analogy with a form of CsCu₃S₂, in space group P-3m1."]}, "run_times": {"this_property": ["r²SCAN+SOC single point with band energies, 9 runs (12 atoms, 96 k-points): from 16 s (bands at 4 k-points) to 37 s (bands at 85 k-points) on 16 vCPUs (AMD EPYC), summing to 4.3 min.", "Gaussian-process model of a hybrid's correction to the bands, 3 runs: 2 s each on 4 vCPUs (Intel Xeon), summing to 6 s.", "HSE06+SOC single point with band energies, 3 runs (12 atoms, 20 k-points, light settings): from 1.7 min (bands at 9 k-points) to 1.9 min (bands at 12 k-points) on 16 vCPUs (AMD EPYC), summing to 5.3 min.", "BoltzTraP2, band interpolation and Boltzmann transport (12 atoms, 7 bands, 402 irreducible k-points): 5 s on 4 vCPUs (Intel Xeon).", "BoltzTraP2, band interpolation and search for valleys (12 atoms, 7 bands, 402 irreducible k-points): 3 s on 4 vCPUs (Intel Xeon).", "Together these used 2.6 vCPU-hours."]}}